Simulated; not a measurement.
{"material": "amorphous SiO₂/largely crystalline HfO₂ with an oxide layer of 50% Mg and 50% Sr, at 10.9×10¹⁴ cations/cm²", "family": "thinner and thicker dipole layers between amorphous silica and largely crystalline hafnia", "design": {"dopant": "Mg", "codopant": "Sr", "share": 50, "cations": 12}, "added_cations_1e14_per_cm2": {"Mg": 5.44, "Sr": 5.44}, "method": "Learned potentials made this structure. NEP89 quenched the two films, and PET-MAD relaxed them, and then, with every mass set to 25 u, melted the middle of the stack at 5000 K, held it at 3200 K for 4.5 ps, cooled it to 1400 K in 9 ps and then to 100 K, and relaxed it. r²SCAN at 500 eV (PAW, Γ point, dipole correction) then relaxed it for up to 12 steps, towards 0.12 eV/Å. Atoms tagged 0 stayed where the potentials put them, and those tagged 2 moved as one body. The undoped stacks' and crystalline oxides' values were calculated beforehand in the DFT code, with the same PAW files. A threshold shift is the vacuum step of a blank, which is the same stack with a layer of HfO₂, less this stack's. The blank's layer has as many cations as this one. What HSE06 adds to the blank is taken from a blank with eight. No cell was tested for whether bonds still join the silica to the hafnia.", "check_against_measurements": "At this dose the method failed its check. With La, Al and Y, mean shifts from the blank were 0.37 V off, where predicting no shift gives 0.29, though the three came out in the measured order. From the stack with no layer, which wasn't the check's zero, they were 0.20 V off. The measured values were interpolated or scaled from other doses, and the other elements and quantities are unchecked at this one. Measured with Mg alone, in other stacks: −0.2 V (Ritzenthaler et al., ICICDT 2015) and −0.5 V (Sato et al., VLSI Symposium 2008), both at unknown doses. Measured with Sr alone, in other stacks: the most negative of five caps of unknown dose (Kirsch et al., Applied Physics Letters, 2008), whose shifts were 0.25 to 0.6 V in size (Sivasubramani et al., VLSI Symposium 2007).", "limits": "There is no silicon channel, gate metal or fixed charge, and the layer was put at the interface by hand. The potentials have no explicit long-range electrostatics. PET-MAD's energies favour large dipoles more than r²SCAN's do, so it probably exaggerates differences between layers. The slab's free faces can set its gap. The melt's height is fixed by an assumed volume for each oxide, which the added thickness mostly repeats.", "note": "This is one small glass. Its step scatters from glass to glass by 0.6 to 1.2 V, depending on the layer, so only the mean of many is a prediction. A state's shares are as the DFT code divides it among the atoms, and another division would give other shares.", "zero_of_the_shifts": "The blank only adds HfO₂ to HfO₂, which should shift nothing, yet its vacuum step lies 0.41 ± 0.05 V from that of the stack with no layer, for an unknown cause. So the zero of these shifts is unsure by about that much, and those from the blank were mostly more negative than the measured ones.", "threshold_shift_of_all_cells_V": {"mean": -1.234, "standard_error": 0.091, "cells": 128, "mean_from_the_stack_with_no_layer": -0.824}, "r2SCAN": {"vacuum_step_hafnia_less_silica_eV": -0.703, "slab_gap_eV": 3.507, "highest_filled_state_shares": {"Si": 0.0, "O": 0.95, "Hf": 0.02, "Mg": 0.02, "Sr": 0.01}, "lowest_empty_state_shares": {"Si": 0.02, "O": 0.48, "Hf": 0.46, "Mg": 0.03, "Sr": 0.01}, "threshold_shift_V": -0.911, "largest_force_left_eV_per_angstrom": 0.108, "dopants": {"Mg": {"effective_coordination_number": 4.48, "oxygen_bond_angstrom": 2.015, "share_of_its_oxygens_on_Si": 0.43, "share_of_its_oxygens_on_Hf": 0.65}, "Sr": {"effective_coordination_number": 5.31, "oxygen_bond_angstrom": 2.526, "share_of_its_oxygens_on_Si": 0.57, "share_of_its_oxygens_on_Hf": 0.5}}, "Si_O_Si_bridges": 40, "oxygens_on_one_Si": 16, "O_O_bonds": 0}, "structure_from_the_learned_potentials": {"cell_angstrom": [10.5, 10.5, 30.0], "elements": "Si O Si O O Si Si O Si O O O O Si O Si O O O O Si O Si O O Si Si Si O O O O Si O O Si O O O Si O O O Si O Si O O O O O O O Si Si O O O O O O O Si Si Si O Si O O Si O O Hf Hf Hf Hf Hf O O O Hf Hf O Hf Hf O O O O O O Hf O O O O O O Hf Hf O Hf O O O O O O Hf O O O Hf O Hf O Hf Hf O O O O O Hf O Hf O O O O O Hf Hf O Hf Hf O O O O O O O O Mg Sr O O O Mg Sr Mg Sr O Sr O Sr Mg Mg O O O Mg O Sr O O O", "tags": "111100101001000000000101111000010101001010100010101100110001111111110011222122222111221121121212111112121112121222121121221212121221122121112122111111111111111111111111", "positions_angstrom": [[6.931, 4.739, 9.299], [4.119, 2.053, 10.074], [9.903, 2.215, 16.658], [0.126, 0.893, 16.051], [0.617, 8.298, 5.99], [5.634, 7.336, 8.67], [3.393, 4.508, 13.392], [6.863, 6.361, 9.12], [9.516, 7.542, 12.84], [8.092, 10.269, 8.066], [0.619, 5.64, 6.125], [4.884, 7.884, 9.997], [3.835, 1.949, 5.499], [0.667, 4.243, 6.955], [4.625, 6.351, 7.844], [8.202, 0.136, 6.471], [4.425, 3.103, 7.741], [7.179, 9.641, 5.66], [0.771, 4.534, 8.554], [8.822, 2.155, 8.7], [4.677, 1.736, 8.579], [3.581, 3.914, 11.834], [8.435, 2.931, 7.333], [10.461, 9.745, 10.537], [10.196, 4.361, 11.961], [4.817, 3.192, 11.025], [4.629, 1.728, 17.168], [1.352, 7.004, 6.586], [7.817, 1.752, 6.348], [5.42, 7.312, 5.498], [9.778, 3.491, 6.633], [1.348, 1.35, 9.881], [3.579, 0.453, 6.142], [0.279, 3.563, 16.477], [2.006, 3.444, 6.523], [3.854, 8.913, 10.846], [9.753, 10.49, 5.991], [1.272, 7.04, 8.219], [3.238, 7.819, 11.951], [5.799, 8.831, 6.064], [1.061, 8.12, 16.927], [2.869, 7.014, 6.037], [2.792, 4.714, 17.13], [7.788, 0.97, 9.114], [6.238, 1.427, 8.903], [0.658, 9.84, 6.487], [8.001, 4.44, 10.463], [2.009, 0.063, 5.933], [1.912, 6.028, 10.552], [0.725, 9.852, 8.096], [8.009, 0.429, 10.691], [6.518, 8.126, 14.345], [3.978, 0.544, 7.72], [3.627, 3.347, 6.345], [1.969, 6.774, 11.995], [2.601, 9.468, 9.999], [5.976, 8.555, 7.657], [4.214, 4.76, 5.746], [7.401, 4.099, 7.856], [9.875, 6.194, 9.964], [8.5, 6.437, 12.128], [4.881, 9.842, 11.625], [9.214, 5.269, 11.156], [0.838, 5.962, 9.334], [9.372, 10.299, 11.579], [2.311, 5.766, 13.219], [1.204, 10.32, 9.596], [0.558, 7.491, 12.324], [4.566, 9.791, 5.581], [4.319, 6.324, 6.242], [8.843, 8.974, 12.409], [5.527, 4.279, 9.999], [6.797, 4.431, 22.97], [9.384, 2.678, 24.069], [4.134, 9.68, 24.061], [7.937, 7.195, 15.704], [9.386, 9.677, 24.066], [8.237, 0.931, 24.494], [5.388, 6.179, 22.486], [2.666, 6.18, 22.681], [1.55, 4.431, 22.973], [5.354, 6.052, 20.335], [4.246, 4.174, 20.022], [7.916, 0.819, 19.223], [9.383, 6.176, 24.068], [5.428, 4.433, 24.445], [6.363, 7.848, 20.733], [9.465, 4.429, 19.95], [0.177, 7.933, 24.435], [8.591, 9.62, 15.657], [6.623, 4.468, 20.89], [1.55, 7.931, 22.965], [9.095, 9.664, 18.637], [8.236, 4.431, 24.497], [5.396, 0.359, 16.615], [0.177, 4.426, 24.443], [6.581, 9.753, 18.956], [6.464, 6.194, 18.693], [2.308, 8.034, 18.472], [6.692, 9.858, 15.291], [1.438, 0.888, 20.81], [6.799, 7.926, 22.966], [1.239, 8.01, 20.745], [2.663, 2.683, 22.685], [9.348, 0.954, 20.615], [4.532, 1.701, 18.869], [2.642, 3.394, 14.25], [0.139, 2.673, 22.487], [0.038, 2.731, 20.263], [7.918, 6.177, 22.675], [3.729, 9.666, 19.327], [5.384, 2.689, 22.485], [6.8, 0.931, 22.967], [2.663, 9.681, 22.673], [10.43, 9.593, 20.327], [5.426, 0.932, 24.434], [5.666, 2.77, 20.325], [2.555, 0.861, 19.05], [8.237, 7.923, 24.494], [1.329, 4.49, 20.88], [7.912, 2.682, 22.68], [2.987, 7.934, 24.492], [6.523, 0.938, 20.867], [4.134, 2.682, 24.071], [3.761, 7.919, 17.184], [1.548, 0.93, 22.967], [9.546, 2.054, 18.292], [2.987, 0.929, 24.492], [6.624, 8.267, 16.918], [0.136, 9.682, 22.481], [5.428, 7.931, 24.438], [7.642, 7.956, 18.839], [2.539, 4.72, 19.088], [2.986, 4.434, 24.502], [4.135, 6.181, 24.071], [10.433, 6.159, 20.403], [5.386, 9.676, 22.478], [3.004, 1.443, 17.007], [1.09, 6.183, 18.768], [3.566, 6.546, 19.528], [0.142, 6.176, 22.488], [7.0, 2.557, 18.877], [0.177, 0.926, 24.441], [7.91, 9.678, 22.684], [5.028, 9.24, 17.752], [6.607, 3.239, 14.475], [4.799, 5.127, 13.88], [9.179, 7.755, 20.282], [1.662, 2.768, 19.028], [10.326, 9.627, 16.963], [0.752, 6.002, 16.063], [6.25, 0.647, 12.045], [4.868, 5.862, 16.49], [1.175, 9.924, 18.698], [5.834, 6.954, 12.432], [7.026, 0.669, 13.865], [8.072, 4.425, 17.855], [5.394, 9.672, 20.532], [2.206, 3.065, 16.136], [7.224, 5.406, 15.648], [5.841, 2.545, 12.06], [9.852, 0.878, 12.661], [9.152, 0.755, 14.534], [8.848, 6.898, 17.471], [1.167, 2.558, 11.869], [8.511, 2.311, 15.8], [9.536, 7.193, 14.413], [5.183, 3.044, 16.483]]}, "structure_after_r2SCAN": {"cell_angstrom": [10.5, 10.5, 30.0], "elements": "Si O Si O O Si Si O Si O O O O Si O Si O O O O Si O Si O O Si Si Si O O O O Si O O Si O O O Si O O O Si O Si O O O O O O O Si Si O O O O O O O Si Si Si O Si O O Si O O Hf Hf Hf Hf Hf O O O Hf Hf O Hf Hf O O O O O O Hf O O O O O O Hf Hf O Hf O O O O O O Hf O O O Hf O Hf O Hf Hf O O O O O Hf O Hf O O O O O Hf Hf O Hf Hf O O O O O O O O Mg Sr O O O Mg Sr Mg Sr O Sr O Sr Mg Mg O O O Mg O Sr O O O", "tags": "111100101001000000000101111000010101001010100010101100110001111111110011222122222111221121121212111112121112121222121121221212121221122121112122111111111111111111111111", "positions_angstrom": [[6.931, 4.74, 9.289], [4.094, 2.056, 10.051], [9.864, 2.266, 16.43], [0.094, 0.953, 15.821], [0.617, 8.298, 5.99], [5.634, 7.336, 8.67], [3.332, 4.52, 13.27], [6.863, 6.361, 9.12], [9.518, 7.595, 12.725], [8.092, 10.269, 8.066], [0.619, 5.64, 6.125], [4.893, 7.896, 9.991], [3.835, 1.949, 5.499], [0.667, 4.243, 6.955], [4.625, 6.351, 7.844], [8.202, 0.136, 6.471], [4.425, 3.103, 7.741], [7.179, 9.641, 5.66], [0.771, 4.534, 8.554], [8.822, 2.155, 8.7], [4.677, 1.736, 8.579], [3.525, 3.996, 11.696], [8.435, 2.931, 7.333], [10.458, 9.793, 10.486], [10.244, 4.434, 11.877], [4.767, 3.234, 10.96], [4.577, 1.725, 16.902], [1.352, 7.004, 6.586], [7.817, 1.752, 6.348], [5.42, 7.312, 5.498], [9.778, 3.491, 6.633], [1.398, 1.368, 9.818], [3.579, 0.453, 6.142], [0.217, 3.616, 16.223], [2.006, 3.444, 6.523], [3.842, 8.93, 10.818], [9.753, 10.49, 5.991], [1.272, 7.04, 8.219], [3.24, 7.83, 11.917], [5.799, 8.831, 6.064], [1.006, 8.156, 16.637], [2.869, 7.014, 6.037], [2.744, 4.724, 16.833], [7.788, 0.97, 9.114], [6.238, 1.427, 8.903], [0.658, 9.84, 6.487], [7.99, 4.433, 10.46], [2.009, 0.063, 5.933], [1.905, 6.04, 10.524], [0.725, 9.852, 8.096], [7.991, 0.442, 10.668], [6.558, 8.13, 14.072], [3.978, 0.544, 7.72], [3.627, 3.347, 6.345], [1.958, 6.81, 11.948], [2.585, 9.446, 9.958], [5.976, 8.555, 7.657], [4.214, 4.76, 5.746], [7.401, 4.099, 7.856], [9.843, 6.213, 9.877], [8.501, 6.489, 12.021], [4.832, 9.916, 11.557], [9.214, 5.3, 11.091], [0.83, 5.965, 9.319], [9.374, 10.347, 11.518], [2.257, 5.795, 13.178], [1.222, 10.338, 9.571], [0.559, 7.564, 12.21], [4.566, 9.791, 5.581], [4.319, 6.324, 6.242], [8.853, 9.031, 12.343], [5.511, 4.304, 9.952], [6.725, 4.456, 22.649], [9.312, 2.703, 23.748], [4.062, 9.705, 23.741], [7.911, 7.193, 15.497], [9.314, 9.702, 23.745], [8.165, 0.956, 24.173], [5.316, 6.204, 22.165], [2.594, 6.205, 22.36], [1.478, 4.456, 22.652], [5.287, 6.062, 20.028], [4.201, 4.193, 19.676], [7.856, 0.836, 18.938], [9.311, 6.201, 23.747], [5.356, 4.458, 24.124], [6.301, 7.868, 20.422], [9.417, 4.458, 19.654], [0.106, 7.958, 24.114], [8.557, 9.651, 15.457], [6.565, 4.489, 20.57], [1.478, 7.956, 22.644], [9.031, 9.687, 18.355], [8.164, 4.456, 24.176], [5.356, 0.374, 16.335], [0.105, 4.451, 24.122], [6.516, 9.774, 18.658], [6.397, 6.213, 18.396], [2.25, 8.056, 18.172], [6.667, 9.845, 15.055], [1.384, 0.924, 20.496], [6.727, 7.951, 22.646], [1.188, 8.034, 20.425], [2.591, 2.708, 22.364], [9.286, 0.966, 20.332], [4.472, 1.687, 18.594], [2.572, 3.35, 14.035], [0.067, 2.698, 22.166], [-0.012, 2.748, 19.956], [7.846, 6.202, 22.354], [3.659, 9.667, 19.016], [5.313, 2.714, 22.165], [6.729, 0.956, 22.646], [2.591, 9.706, 22.353], [10.368, 9.617, 20.022], [5.354, 0.957, 24.113], [5.617, 2.799, 20.009], [2.484, 0.868, 18.742], [8.165, 7.948, 24.173], [1.278, 4.518, 20.557], [7.841, 2.707, 22.359], [2.915, 7.959, 24.171], [6.465, 0.963, 20.553], [4.062, 2.707, 23.75], [3.702, 7.931, 16.876], [1.476, 0.955, 22.646], [9.515, 2.095, 18.054], [2.915, 0.954, 24.172], [6.565, 8.271, 16.646], [0.064, 9.707, 22.16], [5.356, 7.956, 24.117], [7.576, 7.98, 18.588], [2.481, 4.738, 18.782], [2.914, 4.459, 24.181], [4.064, 6.206, 23.75], [10.381, 6.186, 20.082], [5.314, 9.701, 22.158], [2.96, 1.422, 16.711], [1.04, 6.205, 18.448], [3.512, 6.558, 19.205], [0.071, 6.201, 22.167], [6.944, 2.566, 18.562], [0.105, 0.951, 24.12], [7.838, 9.703, 22.364], [4.963, 9.247, 17.457], [6.557, 3.238, 14.326], [4.743, 5.113, 13.756], [9.125, 7.786, 20.006], [1.612, 2.786, 18.708], [10.287, 9.661, 16.695], [0.766, 6.021, 15.776], [6.213, 0.697, 11.929], [4.833, 5.871, 16.28], [1.107, 9.957, 18.392], [5.839, 6.836, 12.302], [7.04, 0.7, 13.688], [8.037, 4.438, 17.584], [5.318, 9.701, 20.219], [2.127, 3.05, 15.918], [7.19, 5.42, 15.38], [5.785, 2.593, 11.998], [9.858, 0.958, 12.553], [9.089, 0.81, 14.372], [8.801, 6.897, 17.256], [1.162, 2.573, 11.812], [8.453, 2.353, 15.618], [9.554, 7.218, 14.279], [5.115, 3.067, 16.262]]}, "run_times": ["melt and quench of 2 cells with the learned potential PET-MAD, 64 runs (168 atoms): 3,238 to 5,884 s each on 4 vCPUs (AMD EPYC, Intel Xeon).", "r²SCAN relaxation, 128 runs (168 atoms): 125 to 979 s each on 16 vCPUs (AMD EPYC, Intel Xeon).", "HSE06 single point, 4 runs (168 atoms): 448 to 914 s each on 16 vCPUs (AMD EPYC, Intel Xeon)."]}